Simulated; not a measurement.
{"formula": "ZrO2", "space_group": "Fm-3m", "property": "band gap's change with temperature", "method": {"name": "the non-adiabatic theory of Allen, Heine and Cardona, with r²SCAN's electrons and harmonic phonons from displaced atoms in a supercell", "program": "VASP 6.6.1, with our DFT code for the Born charges and the electronic permittivity; phonopy 4.13.0 to test the phonons; and our own scripts for the force constants", "known_error": "In our tests on tetrahedral group IV, III–V and II–VI semiconductors, 12 slopes near 300 K were typically 12% off measurement, mostly too gentle, and 15 zero-point shifts 40% off (most against the values in Miglio et al., arXiv:2011.12765), mostly too large in size, but other crystals may err far more: in LiH the method missed nearly all of the gap's measured fall from 0 to 300 K."}, "notes": ["The remaining notes are on the crystal's structure and ground state.", "A real form can lie above another if it is made at high pressure or temperature. DFT can also misrank two forms, as r²SCAN puts rutile above anatase, and hcp Co above bcc.", "The gap in r²SCAN is typically 20 to 30% too narrow, by our tests."], "structure": {"cell": {"a": 5.089}, "sites": [["Zr", "4a", 0, 0, 0], ["O", "8c", 0.25, 0.25, 0.25]], "relaxed_in": "r²SCAN", "starting_structure": "a measured one from the Crystallography Open Database"}, "values": {"slope_at_300_K_meV_per_K": null, "zero_point_shift_meV": null, "shift_at_300_K_meV": null}, "ground_state": {"method": "r²SCAN", "program": "our DFT code", "energy_above_hull_meV_per_atom": 56, "band_gap_eV": 3.89, "magnetic_order": "none"}, "notes_on_the_results": {"notes": ["No shift is given. In r²SCAN it has an imaginary phonon, of 26i meV, away from Γ, so there are no harmonic vibrations to average over. That phonon's wave vector is (1, 0, 0), in the reciprocal axes of the cell that is given. Anharmonicity, which is left out, may still hold a warm crystal in this structure.", "The remaining notes are on the crystal's structure and ground state.", "The crystal lies 56 meV per atom above another structure of this formula, a measured one (COD 2300296) in space group P2_1/c."]}, "run_times": {"this_property": ["Our DFT code, r²SCAN single point (3 atoms, 7×7×7 k-mesh): 4 s on 4 vCPUs (AMD EPYC).", "Our DFT code, r²SCAN DFPT permittivity and Born charges with their ground state (3 atoms, 7×7×7 k-mesh, 7×7×7 k-mesh for the density and further k-points of its own for the field's response): 6 s on 4 vCPUs (AMD EPYC).", "The learned potential PET-OMAD, relaxation, and quasi-harmonic phonons in supercells (3-atom unit cell): 39 s on 4 vCPUs (AMD EPYC).", "The learned potential PET-MAD, relaxation, and quasi-harmonic phonons in supercells (3-atom unit cell): 47 s on 4 vCPUs (AMD EPYC)."]}}